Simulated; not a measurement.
{"formula": "CsLa2CuS4", "space_group": "Cmcm", "property": "relaxed structure and formation energy", "method": {"name": "r²SCAN+rVV10", "program": "dft"}, "notes": ["A learned potential took the relaxation's first steps, and DFT finished it. No distortion of lower symmetry was looked for, except any that an order of spins or orbitals brings, so the crystal may be unstable against one.", "The hull is built from a list of measured and predicted phases of these elements, in the same method. Most of those were relaxed by a learned potential and then loosely by DFT, which in a few left the potential's cell as it was.", "In our tests the cohesive energies of 22 transition metals missed by 0.4 eV per atom on average, and a compound carries its elements' errors in proportion.", "A label such as S1 counts that element's sites, in the structure's order.", "The formation energy is relative to bcc Cs, double hcp La, fcc Cu and orthorhombic S₈.", "Our list of phases has no other structure of this formula, so none was compared.", "r²SCAN+rVV10 puts Cu's and Ag's filled d levels too high, so such a compound's gap is typically 0.6 to 1.1 eV too narrow, and can close."], "structure": {"cell": {"a": 4.165, "b": 14.574, "c": 14.174}, "sites": [["Cs", "4c", 0, 0.1023, 0.25], ["La", "8f", 0, 0.3655, 0.0592], ["Cu", "4c", 0, 0.8306, 0.25], ["S", "4a", 0, 0, 0], ["S", "4c", 0, 0.415, 0.25], ["S", "8f", 0, 0.2575, 0.6124]], "relaxed_in": "r²SCAN+rVV10", "before_relaxation": {"source": "a calculated one, made by putting other elements into a structure from the Materials Project or the Crystallography Open Database and relaxing it with the learned potential PET-OMat", "space_group": "Cmcm", "cell": {"a": 4.199, "b": 14.647, "c": 14.295}, "sites": [["Cs", "4c", 0, 0.1026, 0.25], ["La", "8f", 0, 0.3659, 0.0595], ["Cu", "4c", 0, 0.8303, 0.25], ["S", "4a", 0, 0, 0], ["S", "4c", 0, 0.4135, 0.25], ["S", "8f", 0, 0.256, 0.6103]]}}, "values": {"formation_energy_eV_per_atom": -1.967, "energy_above_hull_meV_per_atom": 0, "cohesive_energy_eV_per_atom": 5.18, "band_gap_eV": 1.22, "gap_is_direct": false, "least_direct_gap_eV": 1.23, "density_g_per_cm3": 4.65, "volume_Å3_per_atom": 26.89, "magnetic_order": "none", "dimensions_of_bonding": 3, "is_polar": false, "nearest_neighbours_Å": {"Cu–S": 2.34, "La–S": 2.8, "Cs–S": 3.43}, "neighbours": {"Cs": "8 S (2 at 3.43, 4 at 3.51 and 2 at 3.84 Å) [1 more S at 4.56 Å]", "La": "6 S at 2.80 to 2.98 Å and 2 Cu at 3.45 Å [LaS₆ octahedron, angles 83 to 97°]", "Cu": "4 S (2 at 2.34 and 2 at 2.42 Å) and 4 La at 3.45 Å [CuS₄ tetrahedron, angles 106 to 119°]", "S1": "4 La at 2.98 Å and 2 Cs at 3.84 Å", "S2": "2 Cu at 2.42 Å (119° apart), 2 La at 2.80 Å and 2 Cs at 3.43 Å", "S3": "1 Cu at 2.34 Å, 3 La (2 at 2.85 and 1 at 2.90 Å) and 2 Cs at 3.51 Å"}, "shortest_distances_of_other_pairs_Å": {"Cs–Cu": 3.93}, "lowest_mixture_of_other_formulas": [{"formula": "LaCuS2", "space_group": "Pnma", "share_of_atoms": 0.5, "formation_energy_eV_per_atom": -1.718, "structure_is_from": "our own calculations"}, {"formula": "CsLaS2", "space_group": "P6_3/mmc", "share_of_atoms": 0.5, "formation_energy_eV_per_atom": -2.196, "structure_is_by_analogy": true}], "energy_above_that_mixture_meV_per_atom": -10}, "notes_on_the_results": {"notes": ["Through its 6 S, La shares edges with 5 La and 2 Cu, and corners with 3 La (La–S–La 150 to 180°) and 1 Cu. Through its 4 S, Cu shares edges with 4 La, and corners with 2 La and 2 Cu (Cu–S–Cu 119°). That count leaves out Cs.", "The relaxed crystal is itself among the listed phases, one from OQMD.", "No moments survive from a start with parallel spins.", "The band gap is indirect, from a point near k = (0, 1, 0.39) to the zone-boundary point k = (0, 1, 0). At their nearest, the two edges' k-points lie 0.17 Å⁻¹ apart. The least direct gap lies at the zone-boundary point k = (0, 1, 0). Here k is in the reciprocal axes of the conventional cell."], "on_the_method": {"known_error": "On compounds with a large volume per atom in our tests, it missed measured formation enthalpies by 0.06 eV per atom and volumes by 1.7% on average. Its competing phases and elements may have used any of our builds. Put on one zero, their energies agreed within 0.13 meV per atom in nine of ten, but about one magnetic run in fifty ended in another state."}}, "run_times": {"relaxation_and_ground_state": ["The learned potential PET-MAD, first guess at the structure, which DFT may not use (16 atoms): 14 s on 4 vCPUs (Intel Xeon).", "r²SCAN+rVV10 single point (16 atoms, 24 k-points, spin-polarised): 17 s on 4 vCPUs (AMD EPYC).", "r²SCAN+rVV10 single point (16 atoms, 96 k-points): 9 s on 16 vCPUs (AMD EPYC).", "r²SCAN+rVV10 relaxation (16 atoms, 24 k-points, 6 steps): 10 s on 16 vCPUs (AMD EPYC).", "r²SCAN+rVV10 single point with band energies, 2 runs (16 atoms, 24 k-points): 9 s (bands at 20 k-points) and 14 s (bands at 60 k-points) on 16 vCPUs (AMD EPYC).", "r²SCAN+rVV10 single point with band energies (16 atoms, 24 k-points, bands at 9 k-points): 14 s on 4 vCPUs (AMD EPYC).", "Together these used 14 vCPU-minutes."]}}